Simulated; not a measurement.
{"formula": "La2SnO2S3", "space_group": "Pnma", "property": "electric field gradients and quadrupole couplings", "method": {"name": "r²SCAN", "program": "dft", "known_error": "In our tests on 74 crystals, 83 quadrupole couplings of various elements lay typically 10% from the measured ones, and within 25% four times in five, though small ones can be far off."}, "notes": ["The gradients are for atoms at rest. Vzz is the tensor's principal value of largest size. A coupling is the size of eQVzz/h, for the isotope's tabulated quadrupole moment Q (Stone, IAEA, INDC(NDS)-0833, 2021). A site's number counts its element's sites in the structure's order.", "Spin–orbit coupling is left out, which can move the gradients at and beside Sn. In our tests it moved some heavy elements' by next to nothing, and Bi's in Bi₂Se₃ by over half.", "The remaining notes are on the crystal's structure and ground state.", "The gap in r²SCAN is typically 20 to 30% too narrow, by our tests."], "structure": {"cell": {"a": 5.895, "b": 19.171, "c": 5.882}, "sites": [["La", "8d", 0.2479, 0.063, 0.0019], ["Sn", "4c", 0.3462, 0.25, 0.4294], ["O", "8d", 0.0007, 0.0004, 0.7487], ["S", "4c", 0.2573, 0.25, 0.0186], ["S", "8d", 0.2437, 0.1339, 0.5128]], "relaxed_in": "r²SCAN", "starting_structure": "a calculated one from the Materials Project"}, "values": {"sites": {"La": {"Vzz_1e21_V_per_m2": 10.9, "asymmetry": 0.06, "Vzz_axis": "at 57° to its shortest bond (to O)", "isotope": "139La", "quadrupole_coupling_size_MHz": 54.4, "highest_NQR_line_MHz": 11.6}, "Sn": {"Vzz_1e21_V_per_m2": -17.2, "asymmetry": 0.4}, "O": {"Vzz_1e21_V_per_m2": 0.41, "asymmetry": 0.18, "isotope": "17O", "quadrupole_coupling_size_MHz": 0.255, "highest_NQR_line_MHz": 0.076}, "S1": {"Vzz_1e21_V_per_m2": -13.5, "asymmetry": 0.38, "isotope": "33S", "quadrupole_coupling_size_MHz": 22.7, "highest_NQR_line_MHz": 11.6}, "S2": {"Vzz_1e21_V_per_m2": 16.3, "asymmetry": 0.04, "isotope": "33S", "quadrupole_coupling_size_MHz": 27.4, "highest_NQR_line_MHz": 13.7}}}, "ground_state": {"method": "r²SCAN", "program": "dft", "energy_above_hull_meV_per_atom": 0, "magnetic_order": "none"}, "notes_on_the_results": {"notes": ["Among the atoms of La, Vzz lies along 4 different directions."]}, "run_times": {"this_property": ["r²SCAN single point with electric field gradients (32 atoms, 80 k-points): 17 s on 16 vCPUs (AMD EPYC)."]}}